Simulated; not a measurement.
{"formula": "La2AgGa7", "space_group": "P4mm", "property": "orbital make-up of the electronic states", "method": {"name": "r²SCAN, with Löwdin's projections of the states", "program": "our DFT code", "known_error": "In our tests on 61 crystals, our DFT code and VASP agreed within 0.05 eV on a centre and 1 point on a share nine times in ten, but another choice of orbitals often changes a share by 10 to 60% of itself, and typically moves a centre by 0.1 eV, or by 0.3 for an early metal's d and 0.7 for a metal's p."}, "notes": ["Our DFT code projects the states on free atoms' orbitals, made orthogonal by Löwdin's method, and our own script averages over energy, so counts and shares are approximate.", "A shell's centre is the mean energy of the middle 80% of its filled states, over all its element's atoms, and its marks are the means around their 10% and 90% points. Its count includes its share of the bonds, so a formally empty shell has one too.", "Energies are from the Fermi level, and states are counted down to −12 eV, or −17 for La 5d, Ga 4s and Ga 4p. A shell may have gaps between its marks, so its centre is a mean and needn't be a level. Weight in a distant band can pull a mark far out, and the centre too.", "Densities of states are of both spins, and are converged to about 5%, except beside narrow peaks and in dips. Those at the Fermi level are averaged over about 0.1 eV, so beside a steep edge they take in its tail.", "The rest of the states lies in shells that aren't named, such as most elements' outer s, or in no orbital, as between the atoms. Most metals' empty p shells aren't projected on, so their neighbours' counts and shares take in part of that weight.", "The d shell of La is wide enough to take in part of the neighbours' states, so its weight in the filled states and at the Fermi level can be too high.", "The f shell of La is empty in the free atom, so its count is mixed in from other states, and its weight in the filled states and at the Fermi level depends much on the projection."], "structure": {"cell": {"a": 4.415, "c": 10.538}, "sites": [["La", "1a", 0, 0, 0], ["La", "1b", 0.5, 0.5, 0.4969], ["Ag", "1a", 0, 0, 0.6242], ["Ga", "1a", 0, 0, 0.3847], ["Ga", "1b", 0.5, 0.5, 0.1209], ["Ga", "1b", 0.5, 0.5, 0.8864], ["Ga", "2c", 0.5, 0, 0.2504], ["Ga", "2c", 0.5, 0, 0.7536]], "relaxed_in": "r²SCAN", "starting_structure": "a guess, made by putting other elements into another crystal's structure, and relaxing or resizing it with learned potentials"}, "values": {"filled_shells": {"La 5d": {"electrons_per_atom": 2.1, "centre_eV": -2.66, "lower_mark_eV": -7.4, "upper_mark_eV": -0.6}, "La 4f": {"electrons_per_atom": 0.2, "centre_eV": -1.55, "lower_mark_eV": -5.0, "upper_mark_eV": -0.2}, "Ag 4d": {"electrons_per_atom": 9.6, "centre_eV": -5.76, "lower_mark_eV": -6.6, "upper_mark_eV": -4.7}, "Ga 4s": {"electrons_per_atom": 1.1, "centre_eV": -6.75, "lower_mark_eV": -10.0, "upper_mark_eV": -2.2}, "Ga 4p": {"electrons_per_atom": 2.1, "centre_eV": -3.55, "lower_mark_eV": -8.3, "upper_mark_eV": -0.9}}, "states_at_the_fermi_level_per_eV_per_atom": 0.26, "mean_states_per_eV_per_atom_in_ranges_from_the_fermi_level": {"−1.5 to 0 eV": 0.34, "−0.3 to 0 eV": 0.28, "0 to 0.3 eV": 0.29, "0 to 1.5 eV": 0.56}, "shares_at_the_fermi_level_percent": {"Ga 4p": 47, "La 5d": 26, "Ga 4s": 12, "La 4f": 8, "Ag 4d": 2, "the rest": 4}, "states_at_the_fermi_level_per_eV_per_atom_of_its_element": {"La 5d": 0.34, "La 4f": 0.1, "Ag 4d": 0.059, "Ga 4s": 0.046, "Ga 4p": 0.17}}, "ground_state": {"method": "r²SCAN", "program": "our DFT code", "energy_above_hull_meV_per_atom": 6, "magnetic_order": "none"}, "notes_on_the_results": {"notes": ["Within 1.5 eV of the Fermi level the density of states, per eV and atom and averaged over about 0.1 eV, is highest (1.52) at the upper end of that range. Within 1.5 eV of the Fermi level it is lowest (0.22) at −0.05 eV.", "The remaining notes are on the crystal's structure and ground state.", "The crystal lies 6 meV per atom above another structure of this formula, one from OQMD in space group P-4m2."]}, "run_times": {"this_property": ["Our DFT code, r²SCAN single point with density of states (10 atoms, 256 k-points, 1,575-point k-mesh for the density of states): 31 s on 16 vCPUs (AMD EPYC)."]}}